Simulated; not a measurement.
{"material": "amorphous SiO₂/largely crystalline HfO₂ with an oxide layer of 75% Tb and 25% Y", "family": "dipole layers between amorphous silica and largely crystalline hafnia", "design": {"dopant": "Tb", "codopant": "Y", "share": 25}, "added_cations_1e14_per_cm2": {"Tb": 5.44, "Y": 1.81}, "method": "Learned potentials made this structure. NEP89 quenched the two films, and PET-MAD relaxed them, and then, with every mass set to 25 u, melted the middle of the stack at 5000 K, held it at 3200 K for 4.5 ps, cooled it to 1400 K in 9 ps and then to 100 K, and relaxed it. r²SCAN in our DFT code at 500 eV (PAW, Γ point, dipole correction) then relaxed it for up to 12 steps, towards 0.12 eV/Å. Atoms tagged 0 stayed where the potentials put them, and those tagged 2 moved as one body. The undoped stacks' and crystalline oxides' values were calculated beforehand in our DFT code, with the same PAW files. A threshold shift is the vacuum step of a blank, which is the same stack with a layer of HfO₂, less this stack's. The learned potential is poor for open 4f shells, so it melted Y in place of Tb, and only the DFT relaxation tells the two apart. There Tb is trivalent, with its 4f electrons held in the core, so their levels are left out of the gap.", "check_against_measurements": "This method missed its check: for six elements, differences between mean shifts were 0.32 V off, where 0.25 was allowed and predicting no change gives 0.44. That supports a large change's direction, and not its size. The other quantities are unchecked. No measured shift was compared for Tb. Measured with Y alone, in other stacks: −0.14 V for 0.1 nm of its oxide, and −0.22 V for 0.7 nm (Zheng et al., IEEE Transactions on Electron Devices, 2022).", "limits": "There is no silicon channel, gate metal or fixed charge, and the layer was put at the interface by hand. The potentials have no explicit long-range electrostatics. PET-MAD's energies favour large dipoles more than r²SCAN's do, so it probably exaggerates differences between layers. The slab's free faces can set its gap. The melt's height is fixed by an assumed volume for each oxide, which the added thickness mostly repeats.", "note": "This is one small glass. Its step scatters from glass to glass by 0.6 to 1.2 V, depending on the layer, so only the mean of many is a prediction. A state's shares are as our DFT code divides it among the atoms, and another division would give other shares.", "caution": "Some of these results are doubtful; see the notes after them.", "zero_of_the_shifts": "The blank only adds HfO₂ to HfO₂, which should shift nothing, yet its vacuum step lies 0.26 ± 0.05 V from that of the stack with no layer, for an unknown cause. So the zero of these shifts is unsure by about that much, and those from the blank were mostly more negative than the measured ones.", "threshold_shift_of_all_cells_V": {"mean": -0.45, "standard_error": 0.07, "cells": 126, "mean_from_the_stack_with_no_layer": -0.193}, "r2SCAN": {"vacuum_step_hafnia_less_silica_eV": -0.223, "slab_gap_eV": 3.608, "highest_filled_state_shares": {"O": 0.95, "Si": 0.0, "Hf": 0.04, "Y": 0.0, "Tb": 0.0}, "lowest_empty_state_shares": {"O": 0.56, "Si": 0.41, "Hf": 0.01, "Y": 0.0, "Tb": 0.02}, "threshold_shift_V": -1.277, "largest_force_left_eV_per_angstrom": 0.439, "dopants": {"Tb": {"effective_coordination_number": 5.48, "oxygen_bond_angstrom": 2.254, "share_of_its_oxygens_on_Si": 0.39, "share_of_its_oxygens_on_Hf": 0.71}, "Y": {"effective_coordination_number": 5.33, "oxygen_bond_angstrom": 2.272, "share_of_its_oxygens_on_Si": 0.36, "share_of_its_oxygens_on_Hf": 0.73}}, "Si_O_Si_bridges": 41, "oxygens_on_one_Si": 13, "O_O_bonds": 0}, "structure_from_the_learned_potentials": {"cell_angstrom": [10.5, 10.5, 29.0], "elements": "O Si O O O O Si O O O Si O O O Si O O Si O Si O Si O O O Si O Si Si O Si Si O O O O Si O O O O O Si O O O O O Si Si Si Si O O O O O O O O Si O O Si Si Si O O Si O Si O O Hf O Hf Hf Hf Hf O Hf O Hf Hf O O Hf O Hf O Hf O Hf O O Hf O O O Hf O Hf O O O O O O O O O O Hf O O O O O O O O O O O Hf Hf Hf O Hf O O Hf O O O O Hf O Hf O Hf O O O O Y Y O Tb O Tb O O O Tb O O O Tb Tb O O Tb O", "tags": "01010000100110100100010101110100001000111101111011010101101111101001001111221122122112121211222211111221222112212122211112221221111212111222212111111111111111111111", "positions_angstrom": [[2.121, 7.28, 5.067], [6.552, 8.305, 9.726], [10.264, 1.556, 7.802], [6.061, 1.29, 14.445], [2.691, 8.242, 7.556], [8.355, 8.876, 6.622], [4.831, 10.38, 5.951], [0.05, 10.174, 5.841], [7.112, 0.236, 12.296], [6.27, 8.581, 8.19], [0.687, 0.964, 6.578], [2.784, 9.312, 11.596], [1.502, 2.79, 9.752], [10.127, 7.461, 5.438], [1.429, 6.587, 11.158], [0.096, 8.623, 7.854], [5.405, 4.219, 6.217], [6.167, 5.3, 9.831], [1.073, 3.748, 7.407], [0.381, 2.865, 8.561], [3.674, 9.359, 5.372], [8.379, 3.013, 10.348], [3.021, 3.514, 5.544], [9.259, 7.755, 13.875], [0.8, 4.905, 5.083], [3.537, 6.109, 14.938], [6.236, 9.735, 18.107], [4.524, 0.906, 14.979], [0.868, 6.426, 5.651], [7.108, 3.97, 9.818], [1.425, 3.586, 5.832], [3.498, 0.993, 8.173], [4.831, 1.484, 5.477], [4.603, 10.494, 7.543], [9.563, 9.9, 11.921], [6.742, 6.724, 6.46], [9.913, 8.779, 6.392], [4.023, 2.496, 7.776], [3.522, 0.555, 9.747], [0.872, 5.062, 11.173], [8.309, 1.312, 10.233], [8.632, 3.214, 11.899], [6.857, 8.356, 6.704], [5.223, 5.246, 11.136], [2.963, 6.54, 11.725], [9.561, 3.465, 9.308], [6.908, 6.763, 10.028], [1.055, 6.288, 7.27], [3.902, 5.219, 12.04], [7.056, 0.076, 13.932], [1.317, 7.613, 8.159], [10.17, 8.701, 12.929], [0.813, 2.128, 5.429], [0.591, 7.615, 12.089], [2.126, 0.716, 7.321], [3.572, 0.22, 13.911], [3.128, 3.879, 11.59], [6.137, 9.443, 5.708], [7.767, 9.207, 10.221], [1.464, 7.248, 9.695], [3.841, 9.739, 10.582], [0.999, 2.581, 12.352], [1.983, 6.487, 14.563], [5.452, 5.758, 6.83], [8.202, 10.454, 11.13], [3.242, 7.932, 6.039], [4.287, 6.706, 6.224], [5.164, 8.895, 10.442], [4.372, 2.923, 6.232], [5.309, 5.519, 8.437], [1.573, 3.529, 11.233], [3.911, 5.173, 16.197], [7.751, 9.912, 20.226], [7.77, 6.224, 17.497], [2.514, 3.5, 21.912], [4.264, 4.914, 22.398], [4.225, 5.855, 18.469], [9.439, 3.424, 19.893], [4.264, 10.161, 22.411], [6.019, 6.026, 22.117], [6.08, 8.472, 19.741], [9.513, 3.496, 21.916], [0.764, 4.911, 22.398], [2.502, 8.449, 19.699], [2.626, 4.46, 18.3], [2.514, 0.774, 22.115], [9.501, 8.734, 19.795], [4.263, 8.787, 23.883], [0.811, 0.807, 18.5], [7.76, 3.538, 23.87], [5.685, 8.61, 16.234], [9.26, 4.591, 18.198], [9.515, 2.245, 23.5], [2.513, 8.748, 21.928], [4.261, 3.542, 23.868], [0.765, 10.159, 22.411], [7.928, 7.431, 19.291], [0.676, 4.593, 16.38], [0.84, 2.147, 20.018], [9.537, 3.161, 16.597], [6.035, 4.643, 18.132], [7.766, 4.912, 22.401], [0.764, 6.346, 23.928], [7.738, 4.595, 20.354], [4.265, 1.103, 23.928], [6.011, 3.501, 21.914], [6.012, 8.749, 21.928], [0.69, 4.664, 20.241], [7.669, 2.107, 20.006], [0.765, 1.101, 23.93], [0.767, 3.54, 23.868], [2.541, 1.917, 18.162], [2.515, 7.492, 23.507], [4.311, 4.716, 20.231], [7.77, 6.345, 23.931], [9.514, 0.768, 22.12], [6.016, 0.774, 22.117], [0.636, 10.013, 20.242], [7.814, 4.852, 16.029], [5.712, 7.148, 17.728], [9.657, 3.592, 14.602], [9.516, 6.024, 22.113], [9.512, 8.745, 21.926], [4.264, 6.347, 23.927], [6.027, 3.365, 19.811], [7.763, 10.159, 22.413], [6.015, 2.249, 23.498], [0.576, 1.791, 16.473], [2.576, 3.204, 19.878], [9.519, 1.953, 18.43], [4.305, 2.182, 20.077], [2.515, 2.25, 23.497], [4.345, 9.789, 20.218], [2.513, 6.026, 22.112], [2.322, 9.846, 18.293], [4.599, 10.377, 16.256], [7.715, 0.889, 18.432], [7.765, 1.1, 23.933], [9.516, 7.492, 23.507], [0.765, 8.787, 23.883], [6.016, 7.495, 23.509], [0.591, 7.524, 19.703], [7.76, 8.786, 23.884], [4.386, 7.333, 19.917], [7.573, 7.934, 16.318], [6.191, 3.319, 16.28], [10.215, 5.767, 14.83], [5.962, 1.998, 18.122], [2.359, 3.239, 16.434], [4.166, 2.37, 15.577], [0.772, 5.849, 18.274], [8.574, 0.22, 14.475], [9.496, 9.89, 18.009], [9.808, 6.917, 16.751], [2.703, 8.784, 13.714], [7.897, 1.961, 16.56], [4.217, 5.335, 13.622], [6.342, 9.233, 14.411], [9.389, 8.998, 15.857], [9.717, 1.996, 13.286], [0.64, 9.436, 14.027], [2.634, 7.089, 18.153], [4.262, 0.586, 18.481], [4.21, 7.615, 15.108]]}, "structure_after_r2SCAN": {"cell_angstrom": [10.5, 10.5, 29.0], "elements": "O Si O O O O Si O O O Si O O O Si O O Si O Si O Si O O O Si O Si Si O Si Si O O O O Si O O O O O Si O O O O O Si Si Si Si O O O O O O O O Si O O Si Si Si O O Si O Si O O Hf O Hf Hf Hf Hf O Hf O Hf Hf O O Hf O Hf O Hf O Hf O O Hf O O O Hf O Hf O O O O O O O O O O Hf O O O O O O O O O O O Hf Hf Hf O Hf O O Hf O O O O Hf O Hf O Hf O O O O Y Y O Tb O Tb O O O Tb O O O Tb Tb O O Tb O", "tags": "01010000100110100100010101110100001000111101111011010101101111101001001111221122122112121211222211111221222112212122211112221221111212111222212111111111111111111111", "positions_angstrom": [[2.121, 7.28, 5.067], [6.512, 8.344, 9.739], [10.264, 1.556, 7.802], [5.69, 1.78, 14.088], [2.691, 8.242, 7.556], [8.355, 8.876, 6.622], [4.831, 10.38, 5.951], [0.05, 10.174, 5.841], [6.869, 0.553, 12.0], [6.27, 8.581, 8.19], [0.687, 0.964, 6.578], [2.788, 9.403, 11.7], [1.372, 2.873, 9.865], [10.127, 7.461, 5.438], [1.348, 6.76, 11.193], [0.096, 8.623, 7.854], [5.405, 4.219, 6.217], [6.158, 5.36, 9.832], [1.073, 3.748, 7.407], [0.381, 2.865, 8.561], [3.674, 9.359, 5.372], [8.33, 3.021, 10.158], [3.021, 3.514, 5.544], [8.948, 8.208, 13.603], [0.8, 4.905, 5.083], [3.31, 6.438, 14.696], [5.7, 10.378, 17.661], [4.119, 1.502, 14.523], [0.868, 6.426, 5.651], [7.083, 4.045, 9.767], [1.425, 3.586, 5.832], [3.498, 0.993, 8.173], [4.831, 1.484, 5.477], [4.603, 10.494, 7.543], [9.452, 10.262, 11.757], [6.742, 6.724, 6.46], [9.913, 8.779, 6.392], [4.023, 2.496, 7.776], [3.506, 0.559, 9.743], [0.76, 5.241, 11.223], [8.085, 1.384, 9.837], [8.647, 3.002, 11.699], [6.857, 8.356, 6.704], [5.217, 5.33, 11.131], [2.915, 6.683, 11.61], [9.509, 3.533, 9.148], [6.914, 6.808, 10.02], [1.055, 6.288, 7.27], [3.847, 5.388, 11.957], [6.668, 0.524, 13.622], [1.317, 7.613, 8.159], [10.018, 9.041, 12.734], [0.813, 2.128, 5.429], [0.433, 7.821, 12.044], [2.126, 0.716, 7.321], [3.229, 1.039, 13.287], [3.061, 4.054, 11.525], [6.137, 9.443, 5.708], [7.693, 9.269, 10.251], [1.391, 7.356, 9.704], [3.829, 9.785, 10.646], [0.979, 2.908, 12.563], [1.738, 6.507, 14.331], [5.452, 5.758, 6.83], [8.051, 10.685, 10.952], [3.242, 7.932, 6.039], [4.287, 6.706, 6.224], [5.089, 8.868, 10.419], [4.372, 2.923, 6.232], [5.309, 5.519, 8.437], [1.479, 3.713, 11.307], [3.698, 5.607, 16.029], [7.189, 10.516, 19.871], [7.292, 6.768, 17.239], [1.972, 4.121, 21.569], [3.722, 5.535, 22.055], [3.736, 6.438, 18.172], [8.911, 4.045, 19.55], [3.722, 10.782, 22.068], [5.476, 6.647, 21.775], [5.541, 9.113, 19.383], [8.97, 4.117, 21.573], [0.222, 5.532, 22.055], [2.012, 9.059, 19.355], [2.12, 5.062, 17.942], [1.971, 1.395, 21.772], [8.961, 9.336, 19.486], [3.72, 9.408, 23.54], [0.228, 1.382, 18.244], [7.218, 4.16, 23.528], [5.282, 9.144, 15.933], [8.702, 5.261, 17.904], [8.972, 2.866, 23.157], [1.971, 9.369, 21.585], [3.718, 4.163, 23.526], [0.223, 10.781, 22.068], [7.431, 8.048, 18.961], [0.117, 5.127, 16.138], [0.281, 2.738, 19.726], [8.928, 3.87, 16.215], [5.608, 5.284, 17.881], [7.224, 5.533, 22.058], [0.221, 6.967, 23.586], [7.205, 5.192, 20.027], [3.722, 1.724, 23.585], [5.469, 4.123, 21.571], [5.469, 9.37, 21.585], [0.17, 5.266, 19.897], [7.184, 2.709, 19.612], [0.222, 1.723, 23.587], [0.224, 4.161, 23.526], [1.887, 2.522, 17.772], [1.972, 8.114, 23.164], [3.777, 5.302, 19.899], [7.227, 6.967, 23.589], [8.972, 1.39, 21.777], [5.474, 1.395, 21.775], [0.089, 10.651, 19.912], [7.297, 5.412, 15.747], [5.229, 7.772, 17.471], [9.142, 4.26, 14.22], [8.973, 6.645, 21.771], [8.97, 9.366, 21.584], [3.722, 6.968, 23.584], [5.506, 3.948, 19.488], [7.22, 10.78, 22.07], [5.472, 2.871, 23.156], [-0.038, 2.398, 15.815], [2.011, 3.813, 19.529], [9.049, 2.632, 18.001], [3.728, 2.77, 19.669], [1.973, 2.871, 23.154], [3.82, 10.414, 19.791], [1.97, 6.647, 21.77], [1.75, 10.438, 17.929], [3.908, 10.768, 15.648], [7.208, 1.533, 18.009], [7.222, 1.722, 23.59], [8.973, 8.113, 23.164], [0.222, 9.408, 23.54], [5.474, 8.116, 23.166], [0.088, 8.174, 19.368], [7.217, 9.407, 23.542], [3.874, 7.939, 19.626], [7.138, 8.47, 16.011], [5.598, 4.006, 15.977], [9.951, 6.274, 14.424], [5.431, 2.624, 17.783], [1.812, 3.811, 16.022], [3.722, 2.846, 15.316], [0.286, 6.462, 17.958], [8.137, 0.617, 14.283], [8.976, 10.524, 17.707], [9.393, 7.458, 16.426], [2.582, 9.578, 13.846], [7.335, 2.599, 16.203], [4.15, 5.574, 13.545], [5.826, 9.727, 14.051], [9.026, 9.467, 15.604], [9.664, 2.293, 13.488], [0.4, 9.795, 13.901], [2.168, 7.707, 17.81], [3.694, 1.222, 18.027], [3.867, 7.98, 14.868]]}, "notes_on_the_results": {"known_limit": "Where our DFT code holds a lanthanide's 4f shell in the core, it uses pslibrary's PAW files with an added f projector. That projector was set by agreement with VASP, so a repeat in VASP isn't wholly independent. "}, "run_times": ["melt and quench of 2 cells with the learned potential PET-MAD, 64 runs (164 atoms): 2,499 to 4,549 s each on 4 vCPUs (AMD EPYC, Intel Xeon).", "r²SCAN relaxation in our DFT code, 127 runs (164 atoms): 147 to 1,082 s each on 16 vCPUs (AMD EPYC, Intel Xeon).", "HSE06 single point in our DFT code, 4 runs (164 atoms): 562 to 1,181 s each on 16 vCPUs (AMD EPYC, Intel Xeon)."]}